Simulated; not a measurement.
{"formula": "Y5ZrIn6", "space_group": "C2/m", "property": "relaxed structure and formation energy", "method": {"name": "r²SCAN", "program": "dft", "known_error": "On alloys and other crystals with few anions or none in our tests, it missed measured formation enthalpies by 0.05 eV per atom and volumes by 1.5% on average. Its competing phases and elements may have used any of our builds. Put on one zero, their energies agreed within 0.13 meV per atom in nine of ten, but about one magnetic run in fifty ended in another state."}, "notes": ["A learned potential took the relaxation's first steps, and DFT finished it. No distortion of lower symmetry was looked for, except any that an order of spins or orbitals brings, so the crystal may be unstable against one.", "The hull is built from a list of measured and predicted phases of these elements, in the same method. Most of those were relaxed by a learned potential and then loosely by DFT, which in a few left the potential's cell as it was.", "In our tests the cohesive energies of 22 transition metals missed by 0.4 eV per atom on average, and a compound carries its elements' errors in proportion.", "The states at the Fermi level are averaged over about 0.1 eV.", "A label such as Y1 counts that element's sites, in the structure's order.", "The formation energy is relative to hcp Y (ferromagnetic in r²SCAN, unlike the real metal; the moments lower that metal by about 40 meV per Y atom), ω-Zr (lower in r²SCAN than its usual form) and tetragonal In.", "Our list of phases has no other structure of this formula, so none was compared.", "r²SCAN can give a metal moments that are too large, or that the real one lacks, and can choose the wrong order."], "caution": "Some of these results are doubtful; see the notes after them.", "values": {"formation_energy_eV_per_atom": -0.56, "energy_above_hull_meV_per_atom": 30, "cohesive_energy_eV_per_atom": 3.95, "band_gap_eV": 0.0, "states_at_fermi_level_per_eV_per_atom": 0.51, "unenhanced_sommerfeld_coefficient_mJ_per_K2_per_mol_of_atoms": 1.21, "density_g_per_cm3": 6.62, "volume_Å3_per_atom": 25.59, "magnetic_order": "antiferromagnetic", "kind_of_order_is_decided_in_this_method": true, "net_moment_μB_per_formula_unit": 0.0, "dimensions_of_bonding": 3, "is_polar": false, "nearest_neighbours_Å": {"Zr–In": 3.2, "Y–In": 3.24}, "neighbours": {"Y1": "8 In (4 at 3.24 and 4 at 3.30 Å), 2 Zr at 3.38 Å and 2 Y at 3.39 Å [cuboctahedron]", "Y2": "8 In (4 at 3.28, 2 at 3.30 and 2 at 3.35 Å) and 4 Y (2 at 3.38, 1 at 3.39 and 1 at 3.48 Å) [cuboctahedron]", "Y3": "8 In at 3.24 to 3.33 Å, 1 Zr at 3.36 Å and 3 Y (2 at 3.38 and 1 at 3.48 Å) [cuboctahedron]", "Zr": "8 In (4 at 3.20 and 4 at 3.23 Å) and 4 Y (2 at 3.36 and 2 at 3.38 Å) [cuboctahedron]", "In1": "2 Zr at 3.23 Å, 4 In (1 at 3.24, 2 at 3.28 and 1 at 3.51 Å) and 6 Y (2 at 3.27, 2 at 3.30 and 2 at 3.35 Å) [cuboctahedron]", "In2": "1 Zr at 3.20 Å, 7 Y at 3.24 to 3.33 Å and 4 In at 3.28 to 3.66 Å [cuboctahedron]"}, "lowest_mixture_of_other_formulas": [{"formula": "YIn", "space_group": "Cmcm", "share_of_atoms": 0.833, "formation_energy_eV_per_atom": -0.621, "structure_is_by_analogy": true}, {"formula": "ZrIn", "space_group": "P4/mmm", "share_of_atoms": 0.167, "formation_energy_eV_per_atom": -0.434, "structure_is_from": "the Materials Project"}], "energy_above_that_mixture_meV_per_atom": 30}, "structure": {"cell": {"a": 16.297, "b": 6.751, "c": 5.597, "beta": 94.22}, "sites": [["Y", "2a", 0, 0, 0], ["Y", "4i", 0.1683, 0, 0.6796], ["Y", "4i", 0.333, 0, 0.3166], ["Zr", "2b", 0, 0.5, 0], ["In", "4h", 0, 0.2599, 0.5], ["In", "8j", 0.161, 0.2556, 0.1808]], "relaxed_in": "r²SCAN", "before_relaxation": {"source": "a calculated one from the Alexandria database", "space_group": "C2/m", "cell": {"a": 16.26, "b": 6.907, "c": 5.53, "beta": 96.21}, "sites": [["Y", "2a", 0, 0, 0], ["Y", "4i", 0.168, 0, 0.676], ["Y", "4i", 0.3323, 0, 0.3181], ["Zr", "2b", 0, 0.5, 0], ["In", "4h", 0, 0.2594, 0.5], ["In", "8j", 0.1614, 0.2554, 0.1765]]}}, "notes_on_the_results": {"notes": ["The YIn in the mixture lies 17 meV per atom below a measured form, which is in space group Pm-3m (COD 1539397).", "Relaxing the crystal in its magnetic order failed or led to another order, so its structure is not its own minimum."]}, "run_times": {"relaxation_and_ground_state": ["The learned potential PET-MAD, first guess at the structure, which DFT may not use (12 atoms): 12 s on 4 vCPUs (AMD EPYC).", "r²SCAN single point, 2 runs (12 atoms): 13 s (120 k-points, light settings) and 24 s (36 k-points, spin-polarised) on 4 vCPUs (AMD EPYC).", "r²SCAN single point, 10 runs (spin-polarised): from 14 s (12 atoms, 120 k-points, light settings) to 2.5 min (24 atoms, 144 k-points) on 16 vCPUs (AMD EPYC), summing to 7.5 min.", "r²SCAN relaxation, 5 runs (spin-polarised): from 39 s (12 atoms, 147 k-points, 6 steps) to 2.3 min (12 atoms, 147 k-points, 8 steps) on 16 vCPUs (AMD EPYC), summing to 6.4 min.", "r²SCAN relaxation, 2 runs (24 atoms, spin-polarised, 5 steps): 14 min (72 k-points) and 25 min (144 k-points) on 32 vCPUs (AMD EPYC).", "r²SCAN single point, 2 runs (24 atoms, 144 k-points, spin-polarised): 8.2 to 14 min each on 32 vCPUs (AMD EPYC).", "r²SCAN single point with band energies (24 atoms, 144 k-points, bands at 106 k-points, spin-polarised): 2.0 min on 16 vCPUs (AMD EPYC).", "Together these used 37 vCPU-hours."]}}